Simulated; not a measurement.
{"formula": "MgI2·2H2O", "space_group": "C2/m", "property": "spin–orbit splittings at the band edges", "method": {"name": "r²SCAN with spin–orbit coupling", "program": "dft", "known_error": "In our tests on 11 semiconductors with no atom heavier than tellurium, r²SCAN's split-off energies were typically 5% under the measured ones (in Carrier and Wei, arXiv:cond-mat/0403409), while its gaps are usually too narrow, and its spin splittings have had only one test against measurement (Sakano et al., arXiv:1205.3005)."}, "notes": ["The bands, and so the gap, were made self-consistent with spin–orbit coupling, with no atom moved.", "The crystal has an inversion, which with time reversal keeps every level twofold, so no band's spins are split.", "The remaining notes are on the crystal's structure and ground state.", "The gap in r²SCAN+rVV10 is typically 20 to 30% too narrow, by our tests.", "With spin–orbit coupling a gap in r²SCAN+rVV10 is usually too narrow, so it needn't be nearer the real one than the gap without."], "values": {"r²SCAN_gap_without_the_coupling_eV": 4.5, "r²SCAN_gap_with_the_coupling_eV": 4.33, "valence_top_at": "Γ", "conduction_bottom_at": "Γ", "valence_spin_splitting_meV": 0, "valence_spin_splitting_coefficient_α_eV_Å": 0, "conduction_spin_splitting_meV": 0, "conduction_spin_splitting_coefficient_α_eV_Å": 0}, "structure": {"cell": {"a": 8.305, "b": 9.062, "c": 4.188, "beta": 100.15}, "sites": [["Mg", "2a", 0, 0, 0], ["O", "4g", 0, 0.2216, 0], ["H", "8j", 0.075, 0.2857, 0.1424], ["I", "4i", 0.2539, 0, 0.5719]], "relaxed_in": "r²SCAN+rVV10", "starting_structure": "a calculated one, made by putting other elements into a structure from the Materials Project or the Crystallography Open Database and relaxing it with the learned potential PET-OMat"}, "ground_state": {"method": "r²SCAN+rVV10", "program": "dft", "energy_above_hull_meV_per_atom": 0, "magnetic_order": "none"}, "notes_on_the_results": {"notes": ["Without the coupling, neither edge is a threefold level that lies clear of the other bands, so no split-off energy is given."]}, "run_times": {"this_property": ["r²SCAN single point, 2 runs (9 atoms): 6 s (75 k-points) and 13 s (256 k-points) on 4 vCPUs (AMD EPYC).", "r²SCAN single point with band energies, 2 runs (9 atoms, 75 k-points): 7 s (bands at 11 k-points) and 12 s (bands at 129 k-points) on 4 vCPUs (AMD EPYC).", "r²SCAN+SOC single point with band energies (9 atoms, 75 k-points, with a search for the band edges over many further k-points): 12 s on 16 vCPUs (AMD EPYC).", "Together these used 5.7 vCPU-minutes."]}}